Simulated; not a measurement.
{"formula": "RbAg2SbS4", "space_group": "P3_221", "property": "relaxed structure and ground state", "method": {"name": "vdW-DF3-opt2", "program": "VASP 6.6.1", "in_general": "The crystal is relaxed with density functional theory in VASP, a plane-wave PAW code, using vdW-DF3-opt2, a nonlocal van der Waals functional, with spin. DFT starts from a learned potential's guess (PET-MAD or PET-OMat) where that lies near the starting structure, and from the starting structure too where the guess goes far. A few collinear magnetic orders are tried wherever a moment survives, and the relaxation keeps the starting symmetry unless such an order lowers it. All this is at 0 K, for perfectly ordered crystals, without zero-point energy, spin–orbit coupling or a Hubbard U. VASP gives the energies, forces and stresses, and our own optimiser moves the atoms and the cell, with the stress corrected for the finite cutoff."}, "values": {"volume_Å3_per_atom": 26.37, "density_g_per_cm3": 4.34, "formation_energy_eV_per_atom": -0.4, "band_gap_eV": 0.48, "least_direct_gap_eV": 0.61, "magnetic_order": "none"}, "structure": {"cell": {"a": 6.629, "c": 16.631}, "sites": [["Rb", "3a", 0.4446, 0, "2/3"], ["Ag", "6c", 0.0925, 0.386, 0.5718], ["Sb", "3b", 0.2823, 0, "1/6"], ["S", "6c", 0.0214, 0.5022, 0.9494], ["S", "6c", 0.0955, 0.7571, 0.5071]], "relaxed_in": "vdW-DF3-opt2", "starting_structure": "a measured one from the Crystallography Open Database", "before_relaxation": {"space_group": "P3_221", "cell": {"a": 6.63, "c": 16.7}, "sites": [["Rb", "3a", 0.443, 0, "2/3"], ["Ag", "6c", 0.0979, 0.3807, 0.5705], ["Sb", "3b", 0.2782, 0, "1/6"], ["S", "6c", 0.0198, 0.4934, 0.9467], ["S", "6c", 0.0924, 0.7598, 0.5079]]}}, "measured": ["Measured at an unlisted temperature: a = 6.630 Å and c = 16.700 Å (Schimek et al., Journal of Solid State Chemistry, 1996; COD 1509707). The relaxed volume is 0.4% smaller. In the measured cell, the relaxed fractional coordinates put every atom within 0.07 Å of its measured place."], "notes_on_the_results": {"notes": ["Relaxed RbAg₂SbS₄: space group P3_221, 24 atoms in the primitive cell, 26.37 Å³ per atom, 4.34 g/cm³", "Neighbours: Rb has 8 S at 3.36 to 3.48 Å. Ag has 4 S at 2.47 to 2.70 Å [AgS₄, with angles of 91 to 146°]. Sb has 4 S (2 at 2.38 and 2 at 2.39 Å) [SbS₄ tetrahedron]. S1 has 1 Sb at 2.38 Å, 2 Ag at 2.48 and 2.70 Å and 2 Rb at 3.39 and 3.48 Å. S2 has 1 Sb at 2.39 Å, 2 Ag at 2.47 and 2.68 Å and 2 Rb at 3.36 and 3.43 Å. The shortest Ag–Sb distance is 3.78 Å and Rb–Ag 3.87 Å.", "DFT ends in this structure both from the starting structure and from a learned potential's guess.", "Formation energy: −0.400 eV per atom, from bcc Rb (space group Im-3m), fcc Ag (space group Fm-3m), rhombohedral Sb (space group R-3m) and orthorhombic S₈ (space group Fddd).", "Magnetism: no moments survive from a start with parallel spins.", "Band gap (vdW-DF3-opt2): 0.48 eV, indirect, from A to Γ. At their nearest, the two edges' k-points lie 0.19 Å⁻¹ apart. The least direct gap is 0.61 eV, at a point near k = (0, 0, 0.11). Here k is in the reciprocal axes of the conventional cell."]}, "run_times": {"this_calculation": ["VASP, vdW-DF3-opt2 single point, 5 runs (24 atoms): from 3.2 min (50 k-points) to 7.1 min (9 k-points, spin-polarised, light settings) on 32 vCPUs, summing to 24 min.", "The learned potential PET-OMat, finite-difference Hessian to precondition DFT's relaxation, 2 runs (24 atoms): 14 to 16 s each on 4 vCPUs (AMD EPYC).", "VASP, vdW-DF3-opt2 relaxation, 2 runs (24 atoms, 4 steps): 5.0 min (9 k-points) and 11 min (36 k-points) on 32 vCPUs.", "VASP, vdW-DF3-opt2 single point with band energies (24 atoms, 50 k-points, bands at 78 k-points): 28 min on 32 vCPUs (Intel Xeon).", "Together these used 36 vCPU-hours."]}}